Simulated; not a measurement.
{"formula": "YSc2ZrAs4", "space_group": "P2/m", "property": "electric field gradients and quadrupole couplings", "method": {"name": "r²SCAN", "program": "dft", "known_error": "In our tests on 74 crystals, 83 quadrupole couplings of various elements lay typically 10% from the measured ones, and within 25% four times in five, though small ones can be far off."}, "notes": ["The gradients are for atoms at rest. Vzz is the tensor's principal value of largest size. A coupling is the size of eQVzz/h, for the isotope's tabulated quadrupole moment Q (Stone, IAEA, INDC(NDS)-0833, 2021). A site's number counts its element's sites in the structure's order."], "caution": "Some of these results are doubtful; see the notes after them.", "values": {"sites": {"Y": {"Vzz_1e21_V_per_m2": 0.53, "asymmetry": 0.08}, "Sc1": {"Vzz_1e21_V_per_m2": 0.3, "asymmetry": 0.89, "isotope": "45Sc", "quadrupole_coupling_size_MHz": 1.59, "highest_NQR_line_MHz": 0.312}, "Sc2": {"Vzz_1e21_V_per_m2": 0.37, "asymmetry": 0.68, "isotope": "45Sc", "quadrupole_coupling_size_MHz": 1.96, "highest_NQR_line_MHz": 0.399}, "Zr": {"Vzz_1e21_V_per_m2": 0.92, "asymmetry": 0.92, "isotope": "91Zr", "quadrupole_coupling_size_MHz": 3.91, "highest_NQR_line_MHz": 1.05}, "As1": {"Vzz_1e21_V_per_m2": -2.53, "asymmetry": 0.07, "Vzz_axis": "along its bonds to Sc and Y", "isotope": "75As", "quadrupole_coupling_size_MHz": 19.0, "highest_NQR_line_MHz": 9.5}, "As2": {"Vzz_1e21_V_per_m2": 2.46, "asymmetry": 0.03, "Vzz_axis": "along its bonds to Sc and Zr", "isotope": "75As", "quadrupole_coupling_size_MHz": 18.5, "highest_NQR_line_MHz": 9.26}}}, "structure": {"cell": {"a": 6.781, "b": 3.925, "c": 6.807, "beta": 109.36}, "sites": [["Y", "1a", 0, 0, 0], ["Sc", "1e", 0.5, 0.5, 0], ["Sc", "1g", 0.5, 0, 0.5], ["Zr", "1f", 0, 0.5, 0.5], ["As", "2m", 0.2551, 0, 0.7447], ["As", "2n", 0.2601, 0.5, 0.2608]], "relaxed_in": "r²SCAN", "starting_structure": "a calculated one from the Alexandria database"}, "ground_state": {"method": "r²SCAN", "program": "dft", "energy_above_hull_meV_per_atom": 20, "magnetic_order": "none"}, "notes_on_the_results": {"notes": ["By Löwdin's projections, As1's p orbital along the axis of Vzz holds 1.37 electrons, and the two across it 1.35 each on average; As2's p orbital along the axis of Vzz holds 1.35 electrons, and the two across it 1.37 each on average. These counts move charge from anions to cations, so they compare only between sites with like neighbours, and to about 0.03 electron. In our tests an imbalance of under 0.2 electron followed the gradient poorly.", "At Y, Sc1, Sc2 and Zr, a coarser mesh of k-points may change the gradient by up to a quarter, or by 0.04 × 10²¹ V/m² where it is small.", "Where the asymmetry is near 1, Vzz's sign and axis say little."]}, "run_times": {"this_property": ["r²SCAN single point with electric field gradients, 2 runs (8 atoms): 16 s (1,024 k-points) and 32 s (2,448 k-points) on 16 vCPUs (AMD EPYC).", "r²SCAN single point (8 atoms, 540 k-points): 14 s on 16 vCPUs (AMD EPYC).", "Together these used 17 vCPU-minutes."]}}